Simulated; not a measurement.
{"formula": "InS", "space_group": "P-6m2", "property": "effective masses", "method": {"name": "r²SCAN+rVV10 without spin–orbit coupling or phonons, as the bare bands' conductivity masses, averaged over each edge's carriers at 300 K", "program": "The DFT code and BoltzTraP2 26.3.1", "known_error": "In our tests against HSE06 with spin–orbit coupling, r²SCAN's mean masses were 8% off for the electrons of 12 semiconductors and 13% off for the holes of nine, which were mostly too light."}, "notes": ["A carrier's mass is the harmonic mean over directions.", "The distance to the next band is the least at one k-point, among the states within 0.1 eV of the edge.", "The remaining notes are on the crystal's structure and ground state.", "The gap in r²SCAN+rVV10 is typically 20 to 30% too narrow, by our tests."], "structure": {"cell": {"a": 3.869, "c": 16.24}, "sites": [["In", "2g", 0, 0, 0.0859], ["In", "2h", "1/3", "2/3", 0.4141], ["S", "2g", 0, 0, 0.3421], ["S", "2i", "2/3", "1/3", 0.1579]], "relaxed_in": "r²SCAN+rVV10", "starting_structure": "a guess, made by putting other elements into another crystal's structure, and relaxing or resizing it with learned potentials"}, "values": {"electron_mass_mₑ": 0.19, "electron_masses_by_direction_mₑ": {"in the ab plane": 0.2, "along c": 0.16}, "electron_density_of_states_mass_mₑ": 0.18, "effective_density_of_conduction_states_at_300_K_per_cm3": 1.9e+18, "conduction_bottom_at": "Γ", "distance_to_the_next_conduction_band_eV": 0.79, "hole_mass_mₑ": 0.42, "hole_masses_by_direction_mₑ": {"in the ab plane": 2.1, "along c": 0.16}, "hole_density_of_states_mass_mₑ": 0.86, "effective_density_of_valence_states_at_300_K_per_cm3": 2e+19, "valence_top_at": "Γ", "distance_to_the_next_valence_band_eV": 1.0}, "measured": ["Measured on InS (orthorhombic, Pnnm): electron mass 0.4 m_e."], "ground_state": {"method": "r²SCAN+rVV10", "program": "dft", "energy_above_hull_meV_per_atom": 14, "magnetic_order": "none"}, "notes_on_the_results": {"notes": ["The remaining notes are on the crystal's structure and ground state.", "The crystal lies 14 meV per atom above another structure of this formula, a measured one (COD 1540925) in space group Pnnm."]}, "run_times": {"this_property": ["r²SCAN+rVV10 single point with band energies, 3 runs (8 atoms, 72 k-points): from 16 s (bands at 32 k-points) to 21 s (bands at 67 k-points) on 4 vCPUs (AMD EPYC), summing to 56 s.", "r²SCAN+rVV10 single point with band energies, 3 runs (8 atoms, 72 k-points): from 11 s (bands at 126 k-points) to 14 s (bands at 320 k-points) on 16 vCPUs (AMD EPYC), summing to 38 s.", "BoltzTraP2, band interpolation and Boltzmann transport (8 atoms, 2 bands, 273 irreducible k-points): 22 s on 4 vCPUs (AMD EPYC).", "Together these used 15 vCPU-minutes."]}}